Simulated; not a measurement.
{"formula": "Y3Pt2Ge4", "space_group": "C2/m", "property": "electric field gradients and quadrupole couplings", "method": {"name": "r²SCAN", "program": "dft", "known_error": "These runs use's own PAW data, which differ from the ground state's."}, "notes": ["The gradients are for atoms at rest. Vzz is the tensor's principal value of largest size. A coupling is the size of eQVzz/h, for the isotope's tabulated quadrupole moment Q (Stone, IAEA, INDC(NDS)-0833, 2021). A site's number counts its element's sites in the structure's order.", "Spin–orbit coupling is left out, which can move the gradients at and beside Pt. In our tests it moved some heavy elements' by next to nothing, and Bi's in Bi₂Se₃ by over half.", "We haven't compared a gradient at Pt with measurement, so the known error doesn't cover it."], "caution": "Some of these results are doubtful; see the notes after them.", "structure": {"cell": {"a": 10.823, "b": 4.286, "c": 8.257, "beta": 103.12}, "sites": [["Y", "2a", 0, 0, 0], ["Y", "4i", 0.3344, 0, 0.3368], ["Pt", "4i", 0.3929, 0, 0.7204], ["Ge", "4i", 0.0546, 0, 0.3847], ["Ge", "4i", 0.2745, 0, 0.9355]], "relaxed_in": "r²SCAN", "starting_structure": "a calculated one from the Alexandria database"}, "values": {"sites": {"Y1": {"Vzz_1e21_V_per_m2": 3.75, "asymmetry": 0.59}, "Y2": {"Vzz_1e21_V_per_m2": -2.81, "asymmetry": 0.35}, "Pt": {"Vzz_1e21_V_per_m2": 26.8, "asymmetry": 0.21, "Vzz_axis": "at 90° to its shortest bond (to Ge)"}, "Ge1": {"Vzz_1e21_V_per_m2": -6.17, "asymmetry": 0.53, "isotope": "73Ge", "quadrupole_coupling_size_MHz": 29.2, "highest_NQR_line_MHz": 4.76}, "Ge2": {"Vzz_1e21_V_per_m2": 11.6, "asymmetry": 0.29, "isotope": "73Ge", "quadrupole_coupling_size_MHz": 54.9, "highest_NQR_line_MHz": 9.09}}}, "ground_state": {"method": "r²SCAN", "program": "dft", "energy_above_hull_meV_per_atom": 3, "magnetic_order": "none"}, "notes_on_the_results": {"notes": ["By Löwdin's projections in the DFT code, Pt's d orbitals hold 9.01 electrons, and dxy + dx²−y² − (dxz + dyz)/2 − dz² is −0.15, with z along the axis of Vzz. These counts move charge from anions to cations, so they compare only between sites with like neighbours, and to about 0.03 electron. A positive imbalance makes Vzz more positive, but uneven p orbitals, which aren't counted, often outweigh it.", "The gradient at Pt is what is left of large parts that cancel.", "At Y1, Y2, Ge1 and Ge2, a coarser mesh of k-points may change the gradient by up to a quarter, or by 0.04 × 10²¹ V/m² where it is small."]}, "run_times": {"this_property": ["r²SCAN single point with electric field gradients (9 atoms, 2,430 k-points): 39 s on 16 vCPUs (Intel Xeon).", "r²SCAN single point with electric field gradients on a coarser k-mesh as a check (9 atoms, 1,176 k-points): 2.2 min on 4 vCPUs (Intel Xeon).", "r²SCAN single point (9 atoms, 480 k-points): 14 s on 16 vCPUs (AMD EPYC).", "Together these used 23 vCPU-minutes."]}}